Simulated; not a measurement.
{"formula": "Zr4CuP", "space_group": "P4/mcc", "property": "dilute substitutional solute", "of": {"solute": "Sc"}, "method": {"name": "r²SCAN supercell, relaxed in a fixed cell and corrected for its strain", "program": "dft", "known_error": "In pure non-magnetic metals, plain r²SCAN missed 22 measured heats of solution by 0.13 eV on average and up to 0.5, 32 changes of volume by 0.6 Å³ and up to 3.8, with transition metals' the worst, and 18 bindings with a vacancy by 0.07 eV and up to 0.2, and all three heats at saturation were 0.3 to 0.7 eV too high; no compound was checked."}, "notes": ["One atom of Sc took the place of one of Zr or P or Cu in a supercell of 48 atoms that repeats every 10.6 Å, and the atoms were relaxed in the fixed cell. Each of three unlike sites was calculated."], "structure": {"cell": {"a": 6.499, "c": 5.355}, "sites": [["Zr", "8m", 0.1599, 0.3465, 0], ["Cu", "2a", 0, 0, 0.25], ["P", "2c", 0.5, 0.5, 0.25]], "relaxed_in": "r²SCAN", "starting_structure": "a calculated one from the Materials Project"}, "values": {"replaces": "Zr", "heat_of_solution_from_its_element_eV": 0.14, "chemical_potential_of_the_replaced_atom_for_that_heat_from_its_element_eV": -0.06, "heat_of_solution_at_saturation_eV": 0.41, "change_of_volume_Å3_per_solute_atom": 0.5}, "ground_state": {"method": "r²SCAN", "program": "dft", "energy_above_hull_meV_per_atom": 65, "magnetic_order": "none"}, "notes_on_the_results": {"notes": ["Its heat of solution on Zr is 0.14 eV, counted from hcp Sc (space group P6_3/mmc, ferromagnetic in r²SCAN, unlike the real metal; the moments lower that metal by about 40 meV per Sc atom). By these energies the host lies above a mixture of other phases, and so can't grow in equilibrium. The conditions that those would set stand in for its growth, with a chemical potential, counted from the element at 0 K, of −0.06 eV for Zr. The heat would be 0.52 eV on P and 0.98 eV on Cu. At saturation the heat on Zr is 0.41 eV, with chemical potentials, counted from the elements at 0 K, of −0.27 eV for Sc and −0.06 eV for Zr, in equilibrium with solid Zr₇Cu₁₀ from the Materials Project, solid Zr₂Cu from the Materials Project and solid ScCu from the Materials Project. The higher the heat at saturation, the less dissolves. The host lies 65 meV per atom above its competing phases of other formulas, and is taken as level with them for the chemical potentials, which is a convention: setting them by the host and some of those phases could move a heat by many times that much.", "With the Sc on Zr, relaxing moves the nearest atoms: 2 P by 0.01 Å outwards; 2 Cu by 0.01 Å inwards; 3 Zr by 0.02 Å outwards. The Sc ends 0.04 Å off the site, and as nearest neighbours has 2 P at 2.77 Å, 2 Cu at 2.79 Å and 3 Zr at 2.94 to 3.17 Å. By the cell's stress and the host's bulk modulus, each atom of Sc would swell the crystal by 0.5 Å³, or 3% of a mean atom's volume. The Sc has next to no moment.", "On P the Sc would change the volume by +14.2 Å³, and has 2 P at 2.55 Å and 8 Zr at 2.91 Å. On Cu it would change the volume by +11.2 Å³, and has 2 Cu at 2.70 Å and 8 Zr at 2.92 Å.", "No site between the atoms was calculated. Each cell was relaxed again after the Sc had been pushed 0.3 Å off its place, so that no symmetry could hold it. That gained no more than 0.02 eV. A lower form may still have been missed. Zero-point motion and the entropy of vibrations are left out."]}, "run_times": {"this_property": ["Choice of a supercell: 3 s on 16 vCPUs (AMD EPYC).", "r²SCAN single point, 9 runs: from 7 s (12 atoms, 768 k-points) to 2.6 min (48 atoms, 192 k-points) on 16 vCPUs, summing to 9.1 min.", "r²SCAN relaxation in a fixed cell, 9 runs (48 atoms, 3×3×3 k-mesh): from 19 s (4 steps) to 2.4 min (6 steps) on 16 vCPUs, summing to 9.0 min.", "Together these used 4.8 vCPU-hours.", "Its runs, timed or not, include those on the perfect crystal, but not any shared ones behind its elements' energies and its competing phases."]}}